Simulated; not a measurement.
{"formula": "Y3Ir2Ge2", "space_group": "Pbcm", "property": "relaxed structure and formation energy", "method": {"name": "r²SCAN", "program": "dft", "known_error": "On alloys and other crystals with few anions or none in our tests, it missed measured formation enthalpies by 0.05 eV per atom and volumes by 1.5% on average. Its competing phases and elements may have used any of our builds. Put on one zero, their energies agreed within 0.13 meV per atom in nine of ten, but about one magnetic run in fifty ended in another state."}, "notes": ["A learned potential took the relaxation's first steps, and DFT finished it. No distortion of lower symmetry was looked for, except any that an order of spins or orbitals brings, so the crystal may be unstable against one.", "The values with spin–orbit coupling rest on a further run, with no atom moved and the spins started along c. All the others leave it out.", "The hull is built from a list of measured and predicted phases of these elements, in the same method. Most of those were relaxed by a learned potential and then loosely by DFT, which in a few left the potential's cell as it was.", "In our tests the cohesive energies of 22 transition metals missed by 0.4 eV per atom on average, and a compound carries its elements' errors in proportion.", "The states at the Fermi level are averaged over about 0.1 eV.", "A label such as Y1 counts that element's sites, in the structure's order.", "The formation energy is relative to hcp Y (ferromagnetic in r²SCAN, unlike the real metal; the moments lower that metal by about 40 meV per Y atom), fcc Ir and diamond Ge.", "Our list of phases has no other structure of this formula, so none was compared."], "caution": "Some of these results are doubtful; see the notes after them.", "values": {"formation_energy_eV_per_atom": -0.99, "energy_above_hull_meV_per_atom": 0, "cohesive_energy_eV_per_atom": 5.9, "band_gap_eV": 0.0, "states_at_fermi_level_per_eV_per_atom": 0.49, "unenhanced_sommerfeld_coefficient_mJ_per_K2_per_mol_of_atoms": 1.14, "density_g_per_cm3": 9.02, "volume_Å3_per_atom": 20.95, "magnetic_order": "ferromagnetic", "kind_of_order_is_decided_in_this_method": false, "net_moment_μB_per_formula_unit": 0.65, "formation_energy_with_spin_orbit_eV_per_atom": -0.981, "band_gap_with_spin_orbit_eV": 0.0, "states_at_fermi_level_with_spin_orbit_per_eV_per_atom": 0.52, "dimensions_of_bonding": 3, "is_polar": false, "nearest_neighbours_Å": {"Ir–Ge": 2.5, "Y–Ir": 2.87, "Y–Ge": 2.96}, "neighbours": {"Y1": "5 Ge at 3.00 to 3.31 Å, 4 Ir (2 at 3.01 and 2 at 3.16 Å) and 6 Y (2 at 3.49 and 4 at 3.70 Å)", "Y2": "4 Ir at 2.87 to 3.12 Å, 5 Ge at 2.96 to 3.49 Å and 5 Y (1 at 3.49, 2 at 3.56 and 2 at 3.70 Å)", "Ir": "3 Ge (1 at 2.50, 1 at 2.54 and 1 at 2.57 Å), 6 Y at 2.87 to 3.16 Å and 1 Ir at 2.95 Å", "Ge1": "4 Ir (2 at 2.50 and 2 at 2.57 Å) and 8 Y at 3.19 to 3.49 Å [distorted icosahedron]", "Ge2": "2 Ir at 2.54 Å (113° apart) and 7 Y at 2.96 to 3.12 Å"}, "lowest_mixture_of_other_formulas": [{"formula": "YIrGe", "space_group": "Pnma", "share_of_atoms": 0.6, "formation_energy_eV_per_atom": -1.017, "structure_is_from": "the Materials Project"}, {"formula": "Y4Ge3", "space_group": "I-43d", "share_of_atoms": 0.2, "formation_energy_eV_per_atom": -1.013, "structure_is_by_analogy": true}, {"formula": "Y4Ir3", "space_group": "R-3m", "share_of_atoms": 0.2, "formation_energy_eV_per_atom": -0.859, "structure_is_from": "Alexandria"}], "energy_above_that_mixture_meV_per_atom": -6}, "structure": {"cell": {"a": 5.649, "b": 7.857, "c": 13.219}, "sites": [["Y", "4d", 0.1189, 0.2424, 0.25], ["Y", "8e", 0.3579, 0.6039, 0.103], ["Ir", "8e", 0.1492, 0.5291, 0.5898], ["Ge", "4c", 0.1116, 0.25, 0], ["Ge", "4d", 0.3714, 0.8887, 0.25]], "relaxed_in": "r²SCAN", "before_relaxation": {"source": "a calculated one from the Alexandria database", "space_group": "Pbcm", "cell": {"a": 5.644, "b": 7.863, "c": 13.341}, "sites": [["Y", "4d", 0.1214, 0.243, 0.25], ["Y", "8e", 0.3581, 0.6057, 0.1018], ["Ir", "8e", 0.1405, 0.5353, 0.5915], ["Ge", "4c", 0.1331, 0.25, 0], ["Ge", "4d", 0.3738, 0.8905, 0.25]]}}, "notes_on_the_results": {"notes": ["The relaxed crystal is itself among the listed phases, one built by analogy with a form of Y₃Rh₂Ge₂.", "The magnetic order is undecided, since a rougher run with opposed spins, which are slight within the atomic spheres, ended near or below parallel spins and wasn't followed up. DFT often gives a metal weak moments that the real one lacks, so this one's may not be real."]}, "run_times": {"relaxation_and_ground_state": ["The learned potential PET-MAD, first guess at the structure, which DFT may not use (28 atoms): 9 s on 4 vCPUs (Intel Xeon).", "r²SCAN single point (28 atoms, 16 k-points, spin-polarised): 1.8 min on 4 vCPUs (Intel Xeon).", "r²SCAN single point, 14 runs: from 11 s (28 atoms, 60 k-points, light settings) to 4.9 min (28 atoms, 60 k-points, spin-polarised, light settings) on 16 vCPUs (Intel Xeon), summing to 16 min.", "r²SCAN relaxation, 3 runs (28 atoms): from 71 s (105 k-points, 7 steps) to 3.3 min (105 k-points, spin-polarised, 6 steps) on 16 vCPUs (Intel Xeon), summing to 5.7 min.", "r²SCAN single point with band energies (28 atoms, 150 k-points, bands at 102 k-points, spin-polarised): 3.1 min on 16 vCPUs (Intel Xeon).", "r²SCAN single point with density of states (28 atoms, 40 k-points, 320-point k-mesh for the density of states, spin-polarised): 1.7 min on 16 vCPUs (Intel Xeon).", "r²SCAN+SOC single point with density of states (28 atoms, 40 k-points, 320-point k-mesh for the density of states): 1.7 min on 16 vCPUs (AMD EPYC).", "Together these used 7.7 vCPU-hours."]}}